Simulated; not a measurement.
{"formula": "ZnBeTe2", "space_group": "Pmc2_1", "property": "lattice thermal conductivity", "of": {"temperature_K": 300}, "method": {"name": "the phonons' Boltzmann equation with three-phonon, four-phonon and isotope scattering, and wave-like tunnelling between branches, on forces from r²SCAN+rVV10", "program": "The DFT code, phono3py 4.13 and FourPhonon 1.3, with our own scripts for the force constants", "known_error": "In our test of r²SCAN near 300 K on 44 crystals that are bonded in three dimensions, it lay typically 13% above single crystals' measured values and 50% above polycrystals', and one in ten was off by a factor of 2."}, "notes": ["Zn and Be are ordered here on sites with like surroundings, over which a real sample may mix them at random. The conductivity is the ordered model's. Scattering by disorder is left out, so the disordered alloy's may be several times lower, above all where it mixes unlike masses.", "The conductivity is a mean over directions, for the perfect lattice as it is at 0 K, whether or not that survives to this temperature.", "The force constants were fitted to the forces in 178 randomly displaced supercells, with Born charges found by perturbation theory with r²SCAN.", "The strongest bonds set the cubic forces' share, which says little of a loosely held atom.", "The carriers' medians are weighted by the heat that each mode carries, and that of the free path needn't be the product of the other two. These medians follow whichever modes still carry the heat, so more scattering can raise them.", "Branches are counted from the lowest at each wavevector.", "The phonons' mesh has 1,377 wavevectors, and a listed mode's share of the heat is that of all its equivalent wavevectors together. The modes nearest Γ also stand for the longer waves that the mesh misses, so their shares, and those of the lowest frequencies, depend on the mesh.", "The grains' walls are taken to scatter every phonon. The values by axis within one grain include tunnelling.", "An element's sites are numbered in the order in which the structure lists them.", "Wavevectors q are in the reciprocal axes of the conventional cell.", "The values leave out spin–orbit coupling.", "The remaining notes are on the crystal's structure and ground state.", "The gap in r²SCAN+rVV10 is typically 20 to 30% too narrow, by our tests.", "With spin–orbit coupling a gap in r²SCAN+rVV10 is usually too narrow, so it needn't be nearer the real one than the gap without."], "structure": {"cell": {"a": 4.118, "b": 7.172, "c": 6.815}, "sites": [["Zn", "2a", 0, 0.1702, 0], ["Be", "2b", 0.5, 0.3381, 0.4963], ["Te", "2a", 0, 0.1796, 0.385], ["Te", "2b", 0.5, 0.3486, 0.8568]], "relaxed_in": "r²SCAN+rVV10", "starting_structure": "a calculated one from the Alexandria database"}, "values": {"conductivity_W_per_m_K": 17, "conductivity_by_axis_W_per_m_K": {"a": 19, "b": 16, "c": 15}, "isotopically_pure_conductivity_W_per_m_K": 18, "conductivity_in_100_nm_grains_W_per_m_K": 7.0, "conductivity_by_axis_within_one_100_nm_grain_W_per_m_K": {"a": 8.7, "b": 6.3, "c": 6.0}, "frequency_below_which_heat_is_carried_in_100_nm_grains_cm-1": {"50%": 66, "90%": 115}, "percent_of_heat_by_the_lowest_three_branches_in_100_nm_grains": 46, "lattice_thermal_diffusivity_mm2_per_s": 11, "isochoric_heat_capacity_MJ_per_m3_K": 1.48, "heat_carriers": {"median_free_path_nm": 170, "median_speed_km_per_s": 2.1, "median_lifetime_ps": 67, "percent_of_heat_capacity_that_carries_half_the_heat": 1.2}, "frequency_below_which_heat_is_carried_cm-1": {"50%": 41, "90%": 91}, "percent_of_heat_by_frequency_cm-1": {"0 to 20": 11, "20 to 40": 37, "40 to 60": 20, "60 to 80": 16, "80 to 100": 8, "100 to 120": 4, "over 120": 4}, "percent_of_heat_by_branch": {"1": 24, "2": 25, "3": 20, "4": 6, "5": 4, "6": 4, "7 to 24": 16}, "modes_that_carry_the_most_heat": [{"branch": 3, "at": "q = (0, 1/9, 0)", "equivalent_wavevectors": 2, "frequency_cm-1": 22, "speed_km_per_s": 4.3, "lifetime_ps": 370, "percent_of_heat": 2.3}, {"branch": 3, "at": "q = (0, 1/9, 1/9)", "equivalent_wavevectors": 4, "frequency_cm-1": 32, "speed_km_per_s": 4.1, "lifetime_ps": 230, "percent_of_heat": 2.3}, {"branch": 3, "at": "q = (1/17, 1/9, 1/9)", "equivalent_wavevectors": 8, "frequency_cm-1": 37, "speed_km_per_s": 4.0, "lifetime_ps": 120, "percent_of_heat": 2.0}, {"branch": 3, "at": "q = (1/17, 0, 0)", "equivalent_wavevectors": 2, "frequency_cm-1": 20, "speed_km_per_s": 4.2, "lifetime_ps": 390, "percent_of_heat": 2.0}, {"branch": 3, "at": "q = (1/17, 0, 1/9)", "equivalent_wavevectors": 4, "frequency_cm-1": 30, "speed_km_per_s": 4.1, "lifetime_ps": 180, "percent_of_heat": 1.8}, {"branch": 1, "at": "q = (1/17, 1/9, 1/9)", "equivalent_wavevectors": 8, "frequency_cm-1": 20, "speed_km_per_s": 2.2, "lifetime_ps": 330, "percent_of_heat": 1.7}, {"branch": 3, "at": "q = (1/17, 1/9, 0)", "equivalent_wavevectors": 4, "frequency_cm-1": 30, "speed_km_per_s": 4.1, "lifetime_ps": 180, "percent_of_heat": 1.7}, {"branch": 2, "at": "q = (1/17, 1/9, 0)", "equivalent_wavevectors": 4, "frequency_cm-1": 17, "speed_km_per_s": 2.3, "lifetime_ps": 500, "percent_of_heat": 1.5}], "heat_capacity_weighted_anharmonic_linewidth_percent_of_frequency": 0.55, "cubic_forces_at_classical_thermal_displacements_percent_of_harmonic": 19, "four_phonon_percent_of_heat_carrying_phonons_scattering": 10, "tunnelling_percent_of_conductivity": 0}, "ground_state": {"method": "r²SCAN+rVV10", "program": "dft", "energy_above_hull_meV_per_atom": 18, "magnetic_order": "none"}, "notes_on_the_results": {"notes": ["The conductivity would be 13% higher without four-phonon scattering, and 2% lower in the relaxation-time approximation.", "Our own correction for the longest sound waves, which phono3py's mesh samples poorly, gives 11% of the conductivity.", "By the fitted force constants, the lowest optical mode at Γ is 48 cm⁻¹, moving the atoms mostly along a, with 61% of its kinetic energy on Te (61% on Te2) and 39% on Zn; and the lowest mode of the waves that double the cell, at q = (0, 1/2, 0), is 40 cm⁻¹, moving the atoms mostly along a, with 77% of its kinetic energy on Te (39% on Te2 and 38% on Te1) and 20% on Zn. Under 40 cm⁻¹ the fit can be off by tens of cm⁻¹, and can hide a weak instability. A mode can be low because its atoms are heavy, so these shares needn't show which atom is held most loosely.", "A separate calculation of its harmonic spectrum, by frozen waves, found no imaginary mode at its own wavevectors."]}, "run_times": {"this_property": ["Drawing of randomly displaced supercells: 2 s on 4 vCPUs (AMD EPYC).", "r²SCAN+rVV10 single point, 138 runs: from 4 s (24 atoms, 18 k-points) to 25 s (40 atoms, 3×3×3 k-mesh) on 16 vCPUs (AMD EPYC), summing to 24 min.", "r²SCAN+rVV10 single point, 44 runs: from 13 s (24 atoms, 2×2×2 k-mesh) to 20 s (24 atoms, 12 k-points) on 4 vCPUs (AMD EPYC), summing to 13 min.", "r²SCAN DFPT permittivity and Born charges with their ground state (8 atoms, 72 k-points, further k-points of its own for the field's response): 32 s on 16 vCPUs (AMD EPYC).", "phono3py and FourPhonon, phonon Boltzmann transport with three-phonon scattering and randomly sampled four-phonon processes, after a fit of force constants to given forces (8 atoms, 1,377 three-phonon q-points): 4.7 min on 16 vCPUs (AMD EPYC).", "Together these used 8.6 vCPU-hours."]}}